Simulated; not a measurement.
{"series": "on α-cristobalite SiO₂(101) with 4.9 single silanols per nm²: first SbL₃ binds at O–H and loses L as HL; and in this step H₂O replaces the grafted group's L with OH, releasing HL", "what_changes": "the ligand L", "about": "These values are gathered from the members' own records, and the series may have further members that aren't given here. A pair of members is compared in the methods that have both. The methods disagree on it if two put it in opposite orders, each by more than any stated margin, and it's otherwise too close to tell if one is within that margin. Signs are counted likewise. A percentage is null where the mean size is within the margin. Agreement between methods doesn't show that they're right.", "quantities": [{"quantity": "the barrier from the lowest earlier minimum on the surface to the saddle, in eV", "methods_and_checks": [{"for": ["Br", "Cl", "I", "OEt"], "about": "Plane-wave PAW DFT on slabs in the DFT code, with no zero-point terms. A learned potential proposed the structures, r²SCAN+rVV10 converged them, and any other method is a single point on those. This sort of step missed our check against measurements. Against 4 measured apparent activation energies, of silanes with silica's OH and of water with Al–CH₃, with zero-point terms added, r²SCAN+rVV10 was off by 0.27 eV on average (31% of their mean size), and too low in 2. On the same structures the error was 0.26 eV (30%) in HSE06-D3(BJ), 0.28 eV (33%) in rev-vdW-DF2, 0.48 eV (56%) in RPBE. Of 5 differences over 0.3 eV between those cases, r²SCAN+rVV10 had the right sign in 3, and was off by 0.45 eV (55%) on average. One reference was measured in supercritical CO₂, and one is our slope through two measured rates. No barrier of a metal precursor, or on a nitride, was checked. As a rough test of energies, one molecule's ligand exchanges in r²SCAN+rVV10 released this share of a whole cycle's measured heat, which includes the film's condensation: 72% for Al₂O₃. RPBE has no dispersion term, so can put a state that dispersion binds, as it does a large adsorbed molecule, far too high. The methods' agreement is therefore also counted without it. A value “on a cluster” is a hybrid's on the slab, corrected to the named method on a cluster that is cut from it, and so isn't independent of that hybrid's."}, {"for": ["NMe₂"], "about": "Plane-wave PAW DFT on slabs in the DFT code, with no zero-point terms. A learned potential proposed the structures, r²SCAN+rVV10 converged them, and any other method is a single point on those. This sort of step missed our check against measurements. Against 4 measured apparent activation energies, of silanes with silica's OH and of water with Al–CH₃, with zero-point terms added, r²SCAN+rVV10 was off by 0.27 eV on average (31% of their mean size), and too low in 2. On the same structures the error was 0.26 eV (30%) in HSE06-D3(BJ), 0.28 eV (33%) in rev-vdW-DF2, 0.48 eV (56%) in RPBE. Of 5 differences over 0.3 eV between those cases, r²SCAN+rVV10 had the right sign in 3, and was off by 0.45 eV (55%) on average. One reference was measured in supercritical CO₂, and one is our slope through two measured rates. No barrier of a metal precursor, or on a nitride, was checked. As a rough test of energies, one molecule's ligand exchanges in r²SCAN+rVV10 released this share of a whole cycle's measured heat, which includes the film's condensation: 72% for Al₂O₃. RPBE has no dispersion term, so can put a state that dispersion binds, as it does a large adsorbed molecule, far too high. The methods' agreement is therefore also counted without it."}], "members": [{"member": "Br", "note": "Its own record lists a doubt.", "r²SCAN+rVV10": 0.93, "CCSD(T) on a cluster": 1.03, "HSE06-D3(BJ)": 0.97, "rev-vdW-DF2": 0.86, "RPBE": 0.82, "ωB97M-V": 1.04}, {"member": "Cl", "note": "Only a part of the step has a saddle."}, {"member": "I", "note": "Its own record lists a doubt.", "r²SCAN+rVV10": 1.1, "CCSD(T) on a cluster": 1.3, "HSE06-D3(BJ)": 1.21, "rev-vdW-DF2": 1.07, "RPBE": 1.08, "ωB97M-V": 1.27}, {"member": "NMe₂", "note": "Only a later part of the step has a saddle."}, {"member": "OEt", "r²SCAN+rVV10": 0.92, "CCSD(T) on a cluster": 1.03, "HSE06-D3(BJ)": 1.02, "rev-vdW-DF2": 0.87, "RPBE": 0.84, "ωB97M-V": 0.99}], "agreement": {"margin": 0.03, "all methods but CCSD(T) on a cluster and RPBE": {"on_each_member's_sign": {"agree": 3, "disagree": 0}, "on_each_pair's_order": {"agree": 2, "disagree": 1}}, "all methods": {"on_each_member's_sign": {"agree": 3, "disagree": 0}, "on_each_pair's_order": {"agree": 2, "disagree": 1}}, "HSE06-D3(BJ) against r²SCAN+rVV10": {"on_each_member's_sign": {"agree": 3, "disagree": 0}, "on_each_pair's_order": {"agree": 2, "disagree": 0, "too_close_to_tell": 1}, "mean_difference": 0.0833, "mean_absolute_difference_as_percent_of_the_mean_size": 8.5, "mean_absolute_difference_in_changes_between_members_as_percent_of_their_mean_size": 38.9}, "rev-vdW-DF2 against r²SCAN+rVV10": {"on_each_member's_sign": {"agree": 3, "disagree": 0}, "on_each_pair's_order": {"agree": 2, "disagree": 0, "too_close_to_tell": 1}, "mean_difference": -0.05, "mean_absolute_difference_as_percent_of_the_mean_size": 5.1, "mean_absolute_difference_in_changes_between_members_as_percent_of_their_mean_size": 22.2}, "ωB97M-V against r²SCAN+rVV10": {"on_each_member's_sign": {"agree": 3, "disagree": 0}, "on_each_pair's_order": {"agree": 2, "disagree": 0, "too_close_to_tell": 1}, "mean_difference": 0.117, "mean_absolute_difference_as_percent_of_the_mean_size": 11.9, "mean_absolute_difference_in_changes_between_members_as_percent_of_their_mean_size": 55.6}, "CCSD(T) on a cluster against r²SCAN+rVV10": {"on_each_member's_sign": {"agree": 3, "disagree": 0}, "on_each_pair's_order": {"agree": 2, "disagree": 0, "too_close_to_tell": 1}, "mean_difference": 0.137, "mean_absolute_difference_as_percent_of_the_mean_size": 13.9, "mean_absolute_difference_in_changes_between_members_as_percent_of_their_mean_size": 55.6}, "RPBE against r²SCAN+rVV10": {"on_each_member's_sign": {"agree": 3, "disagree": 0}, "on_each_pair's_order": {"agree": 2, "disagree": 0, "too_close_to_tell": 1}, "mean_difference": -0.07, "mean_absolute_difference_as_percent_of_the_mean_size": 7.1, "mean_absolute_difference_in_changes_between_members_as_percent_of_their_mean_size": 50.0}}}, {"quantity": "the largest rise on the whole way from the reactants to the products, any desorption included, in eV", "methods_and_checks": [{"for": ["Br", "Cl", "I", "OEt"], "about": "Plane-wave PAW DFT on slabs in the DFT code, with no zero-point terms. A learned potential proposed the structures, r²SCAN+rVV10 converged them, and any other method is a single point on those. This sort of step missed our check against measurements. Against 4 measured apparent activation energies, of silanes with silica's OH and of water with Al–CH₃, with zero-point terms added, r²SCAN+rVV10 was off by 0.27 eV on average (31% of their mean size), and too low in 2. On the same structures the error was 0.26 eV (30%) in HSE06-D3(BJ), 0.28 eV (33%) in rev-vdW-DF2, 0.48 eV (56%) in RPBE. Of 5 differences over 0.3 eV between those cases, r²SCAN+rVV10 had the right sign in 3, and was off by 0.45 eV (55%) on average. One reference was measured in supercritical CO₂, and one is our slope through two measured rates. No barrier of a metal precursor, or on a nitride, was checked. As a rough test of energies, one molecule's ligand exchanges in r²SCAN+rVV10 released this share of a whole cycle's measured heat, which includes the film's condensation: 72% for Al₂O₃. RPBE has no dispersion term, so can put a state that dispersion binds, as it does a large adsorbed molecule, far too high. The methods' agreement is therefore also counted without it. A value “on a cluster” is a hybrid's on the slab, corrected to the named method on a cluster that is cut from it, and so isn't independent of that hybrid's."}, {"for": ["NMe₂"], "about": "Plane-wave PAW DFT on slabs in the DFT code, with no zero-point terms. A learned potential proposed the structures, r²SCAN+rVV10 converged them, and any other method is a single point on those. This sort of step missed our check against measurements. Against 4 measured apparent activation energies, of silanes with silica's OH and of water with Al–CH₃, with zero-point terms added, r²SCAN+rVV10 was off by 0.27 eV on average (31% of their mean size), and too low in 2. On the same structures the error was 0.26 eV (30%) in HSE06-D3(BJ), 0.28 eV (33%) in rev-vdW-DF2, 0.48 eV (56%) in RPBE. Of 5 differences over 0.3 eV between those cases, r²SCAN+rVV10 had the right sign in 3, and was off by 0.45 eV (55%) on average. One reference was measured in supercritical CO₂, and one is our slope through two measured rates. No barrier of a metal precursor, or on a nitride, was checked. As a rough test of energies, one molecule's ligand exchanges in r²SCAN+rVV10 released this share of a whole cycle's measured heat, which includes the film's condensation: 72% for Al₂O₃. RPBE has no dispersion term, so can put a state that dispersion binds, as it does a large adsorbed molecule, far too high. The methods' agreement is therefore also counted without it."}], "members": [{"member": "Br", "note": "Its own record lists a doubt.", "r²SCAN+rVV10": 1.28, "CCSD(T) on a cluster": 1.18, "HSE06-D3(BJ)": 1.33, "rev-vdW-DF2": 1.2, "RPBE": 0.82, "ωB97M-V": 1.21}, {"member": "Cl", "note": "Its own record lists a doubt.", "r²SCAN+rVV10": 1.21, "CCSD(T) on a cluster": 1.13, "HSE06-D3(BJ)": 1.27, "rev-vdW-DF2": 1.17, "RPBE": 0.83, "ωB97M-V": 1.15}, {"member": "I", "note": "Its own record lists a doubt.", "r²SCAN+rVV10": 1.34, "CCSD(T) on a cluster": 1.3, "HSE06-D3(BJ)": 1.49, "rev-vdW-DF2": 1.29, "RPBE": 1.08, "ωB97M-V": 1.29}, {"member": "NMe₂", "note": "Only a later part of the step has a saddle."}, {"member": "OEt", "r²SCAN+rVV10": 1.05, "CCSD(T) on a cluster": 1.03, "HSE06-D3(BJ)": 1.04, "rev-vdW-DF2": 0.99, "RPBE": 0.84, "ωB97M-V": 1.0}], "agreement": {"margin": 0.03, "all methods but CCSD(T) on a cluster and RPBE": {"on_each_member's_sign": {"agree": 4, "disagree": 0}, "on_each_pair's_order": {"agree": 5, "disagree": 0, "too_close_to_tell": 1}}, "all methods": {"on_each_member's_sign": {"agree": 4, "disagree": 0}, "on_each_pair's_order": {"agree": 3, "disagree": 0, "too_close_to_tell": 3}}, "HSE06-D3(BJ) against r²SCAN+rVV10": {"on_each_member's_sign": {"agree": 4, "disagree": 0}, "on_each_pair's_order": {"agree": 6, "disagree": 0}, "mean_difference": 0.0625, "mean_absolute_difference_as_percent_of_the_mean_size": 5.5, "mean_absolute_difference_in_changes_between_members_as_percent_of_their_mean_size": 52.1}, "rev-vdW-DF2 against r²SCAN+rVV10": {"on_each_member's_sign": {"agree": 4, "disagree": 0}, "on_each_pair's_order": {"agree": 5, "disagree": 0, "too_close_to_tell": 1}, "mean_difference": -0.0575, "mean_absolute_difference_as_percent_of_the_mean_size": 4.7, "mean_absolute_difference_in_changes_between_members_as_percent_of_their_mean_size": 13.8}, "ωB97M-V against r²SCAN+rVV10": {"on_each_member's_sign": {"agree": 4, "disagree": 0}, "on_each_pair's_order": {"agree": 6, "disagree": 0}, "mean_difference": -0.0575, "mean_absolute_difference_as_percent_of_the_mean_size": 4.7, "mean_absolute_difference_in_changes_between_members_as_percent_of_their_mean_size": 7.4}, "CCSD(T) on a cluster against r²SCAN+rVV10": {"on_each_member's_sign": {"agree": 4, "disagree": 0}, "on_each_pair's_order": {"agree": 6, "disagree": 0}, "mean_difference": -0.06, "mean_absolute_difference_as_percent_of_the_mean_size": 4.9, "mean_absolute_difference_in_changes_between_members_as_percent_of_their_mean_size": 29.8}, "RPBE against r²SCAN+rVV10": {"on_each_member's_sign": {"agree": 4, "disagree": 0}, "on_each_pair's_order": {"agree": 3, "disagree": 0, "too_close_to_tell": 3}, "mean_difference": -0.328, "mean_absolute_difference_as_percent_of_the_mean_size": 26.8, "mean_absolute_difference_in_changes_between_members_as_percent_of_their_mean_size": 92.6}}}, {"quantity": "the saddle's energy from the gas, in eV", "methods_and_checks": [{"for": ["Br", "Cl", "I", "OEt"], "about": "Plane-wave PAW DFT on slabs in the DFT code, with no zero-point terms. A learned potential proposed the structures, r²SCAN+rVV10 converged them, and any other method is a single point on those. This sort of step missed our check against measurements. Against 4 measured apparent activation energies, of silanes with silica's OH and of water with Al–CH₃, with zero-point terms added, r²SCAN+rVV10 was off by 0.27 eV on average (31% of their mean size), and too low in 2. On the same structures the error was 0.26 eV (30%) in HSE06-D3(BJ), 0.28 eV (33%) in rev-vdW-DF2, 0.48 eV (56%) in RPBE. Of 5 differences over 0.3 eV between those cases, r²SCAN+rVV10 had the right sign in 3, and was off by 0.45 eV (55%) on average. One reference was measured in supercritical CO₂, and one is our slope through two measured rates. No barrier of a metal precursor, or on a nitride, was checked. As a rough test of energies, one molecule's ligand exchanges in r²SCAN+rVV10 released this share of a whole cycle's measured heat, which includes the film's condensation: 72% for Al₂O₃. RPBE has no dispersion term, so can put a state that dispersion binds, as it does a large adsorbed molecule, far too high. The methods' agreement is therefore also counted without it. A value “on a cluster” is a hybrid's on the slab, corrected to the named method on a cluster that is cut from it, and so isn't independent of that hybrid's."}, {"for": ["NMe₂"], "about": "Plane-wave PAW DFT on slabs in the DFT code, with no zero-point terms. A learned potential proposed the structures, r²SCAN+rVV10 converged them, and any other method is a single point on those. This sort of step missed our check against measurements. Against 4 measured apparent activation energies, of silanes with silica's OH and of water with Al–CH₃, with zero-point terms added, r²SCAN+rVV10 was off by 0.27 eV on average (31% of their mean size), and too low in 2. On the same structures the error was 0.26 eV (30%) in HSE06-D3(BJ), 0.28 eV (33%) in rev-vdW-DF2, 0.48 eV (56%) in RPBE. Of 5 differences over 0.3 eV between those cases, r²SCAN+rVV10 had the right sign in 3, and was off by 0.45 eV (55%) on average. One reference was measured in supercritical CO₂, and one is our slope through two measured rates. No barrier of a metal precursor, or on a nitride, was checked. As a rough test of energies, one molecule's ligand exchanges in r²SCAN+rVV10 released this share of a whole cycle's measured heat, which includes the film's condensation: 72% for Al₂O₃. RPBE has no dispersion term, so can put a state that dispersion binds, as it does a large adsorbed molecule, far too high. The methods' agreement is therefore also counted without it."}], "members": [{"member": "Br", "note": "Its own record lists a doubt.", "r²SCAN+rVV10": 0.17, "CCSD(T) on a cluster": 0.37, "HSE06-D3(BJ)": 0.27, "rev-vdW-DF2": 0.2, "RPBE": 0.59, "ωB97M-V": 0.37}, {"member": "Cl", "note": "Only a part of the step has a saddle."}, {"member": "I", "note": "Its own record lists a doubt.", "r²SCAN+rVV10": 0.36, "CCSD(T) on a cluster": 0.63, "HSE06-D3(BJ)": 0.48, "rev-vdW-DF2": 0.39, "RPBE": 0.7, "ωB97M-V": 0.6}, {"member": "NMe₂", "note": "Only a later part of the step has a saddle."}, {"member": "OEt", "r²SCAN+rVV10": 0.12, "CCSD(T) on a cluster": 0.32, "HSE06-D3(BJ)": 0.25, "rev-vdW-DF2": 0.13, "RPBE": 0.51, "ωB97M-V": 0.27}], "agreement": {"margin": 0.03, "all methods but CCSD(T) on a cluster and RPBE": {"on_each_member's_sign": {"agree": 3, "disagree": 0}, "on_each_pair's_order": {"agree": 2, "disagree": 0, "too_close_to_tell": 1}}, "all methods": {"on_each_member's_sign": {"agree": 3, "disagree": 0}, "on_each_pair's_order": {"agree": 2, "disagree": 0, "too_close_to_tell": 1}}, "HSE06-D3(BJ) against r²SCAN+rVV10": {"on_each_member's_sign": {"agree": 3, "disagree": 0}, "on_each_pair's_order": {"agree": 2, "disagree": 0, "too_close_to_tell": 1}, "mean_difference": 0.117, "mean_absolute_difference_as_percent_of_the_mean_size": 53.8, "mean_absolute_difference_in_changes_between_members_as_percent_of_their_mean_size": 12.5}, "rev-vdW-DF2 against r²SCAN+rVV10": {"on_each_member's_sign": {"agree": 3, "disagree": 0}, "on_each_pair's_order": {"agree": 3, "disagree": 0}, "mean_difference": 0.0233, "mean_absolute_difference_as_percent_of_the_mean_size": 10.8, "mean_absolute_difference_in_changes_between_members_as_percent_of_their_mean_size": 8.3}, "ωB97M-V against r²SCAN+rVV10": {"on_each_member's_sign": {"agree": 3, "disagree": 0}, "on_each_pair's_order": {"agree": 3, "disagree": 0}, "mean_difference": 0.197, "mean_absolute_difference_as_percent_of_the_mean_size": 90.8, "mean_absolute_difference_in_changes_between_members_as_percent_of_their_mean_size": 37.5}, "CCSD(T) on a cluster against r²SCAN+rVV10": {"on_each_member's_sign": {"agree": 3, "disagree": 0}, "on_each_pair's_order": {"agree": 3, "disagree": 0}, "mean_difference": 0.223, "mean_absolute_difference_as_percent_of_the_mean_size": 103.1, "mean_absolute_difference_in_changes_between_members_as_percent_of_their_mean_size": 29.2}, "RPBE against r²SCAN+rVV10": {"on_each_member's_sign": {"agree": 3, "disagree": 0}, "on_each_pair's_order": {"agree": 3, "disagree": 0}, "mean_difference": 0.383, "mean_absolute_difference_as_percent_of_the_mean_size": 176.9, "mean_absolute_difference_in_changes_between_members_as_percent_of_their_mean_size": 33.3}}}, {"quantity": "the adsorption energy, in eV", "methods_and_checks": [{"for": ["Br", "Cl", "I", "OEt"], "about": "Plane-wave PAW DFT on slabs in the DFT code, with no zero-point terms. A learned potential proposed the structures, r²SCAN+rVV10 converged them, and any other method is a single point on those. This sort of step missed our check against measurements. Against 4 measured apparent activation energies, of silanes with silica's OH and of water with Al–CH₃, with zero-point terms added, r²SCAN+rVV10 was off by 0.27 eV on average (31% of their mean size), and too low in 2. On the same structures the error was 0.26 eV (30%) in HSE06-D3(BJ), 0.28 eV (33%) in rev-vdW-DF2, 0.48 eV (56%) in RPBE. Of 5 differences over 0.3 eV between those cases, r²SCAN+rVV10 had the right sign in 3, and was off by 0.45 eV (55%) on average. One reference was measured in supercritical CO₂, and one is our slope through two measured rates. No barrier of a metal precursor, or on a nitride, was checked. As a rough test of energies, one molecule's ligand exchanges in r²SCAN+rVV10 released this share of a whole cycle's measured heat, which includes the film's condensation: 72% for Al₂O₃. RPBE has no dispersion term, so can put a state that dispersion binds, as it does a large adsorbed molecule, far too high. The methods' agreement is therefore also counted without it. A value “on a cluster” is a hybrid's on the slab, corrected to the named method on a cluster that is cut from it, and so isn't independent of that hybrid's."}, {"for": ["NMe₂"], "about": "Plane-wave PAW DFT on slabs in the DFT code, with no zero-point terms. A learned potential proposed the structures, r²SCAN+rVV10 converged them, and any other method is a single point on those. This sort of step missed our check against measurements. Against 4 measured apparent activation energies, of silanes with silica's OH and of water with Al–CH₃, with zero-point terms added, r²SCAN+rVV10 was off by 0.27 eV on average (31% of their mean size), and too low in 2. On the same structures the error was 0.26 eV (30%) in HSE06-D3(BJ), 0.28 eV (33%) in rev-vdW-DF2, 0.48 eV (56%) in RPBE. Of 5 differences over 0.3 eV between those cases, r²SCAN+rVV10 had the right sign in 3, and was off by 0.45 eV (55%) on average. One reference was measured in supercritical CO₂, and one is our slope through two measured rates. No barrier of a metal precursor, or on a nitride, was checked. As a rough test of energies, one molecule's ligand exchanges in r²SCAN+rVV10 released this share of a whole cycle's measured heat, which includes the film's condensation: 72% for Al₂O₃. RPBE has no dispersion term, so can put a state that dispersion binds, as it does a large adsorbed molecule, far too high. The methods' agreement is therefore also counted without it."}], "members": [{"member": "Br", "note": "Its own record lists a doubt.", "r²SCAN+rVV10": -0.76, "CCSD(T) on a cluster": -0.65, "HSE06-D3(BJ)": -0.7, "rev-vdW-DF2": -0.67, "RPBE": -0.23, "ωB97M-V": -0.67}, {"member": "Cl", "note": "Its own record lists a doubt.", "r²SCAN+rVV10": -0.78, "CCSD(T) on a cluster": -0.7, "HSE06-D3(BJ)": -0.76, "rev-vdW-DF2": -0.74, "RPBE": -0.38, "ωB97M-V": -0.71}, {"member": "I", "note": "Its own record lists a doubt.", "r²SCAN+rVV10": -0.74, "CCSD(T) on a cluster": -0.67, "HSE06-D3(BJ)": -0.72, "rev-vdW-DF2": -0.69, "RPBE": -0.38, "ωB97M-V": -0.67}, {"member": "NMe₂", "note": "Its own record lists a doubt. Its path starts with one bond already parted, for which no saddle was located.", "r²SCAN+rVV10": -0.71, "HSE06-D3(BJ)": -0.67, "rev-vdW-DF2": -0.63, "RPBE": -0.27, "ωB97M-V": -0.64}, {"member": "OEt", "r²SCAN+rVV10": -0.8, "CCSD(T) on a cluster": -0.71, "HSE06-D3(BJ)": -0.77, "rev-vdW-DF2": -0.74, "RPBE": -0.33, "ωB97M-V": -0.72}], "agreement": {"margin": 0.03, "all methods but CCSD(T) on a cluster and RPBE": {"on_each_member's_sign": {"agree": 5, "disagree": 0}, "on_each_pair's_order": {"agree": 5, "disagree": 0, "too_close_to_tell": 5}}, "all methods": {"on_each_member's_sign": {"agree": 5, "disagree": 0}, "on_each_pair's_order": {"agree": 3, "disagree": 2, "too_close_to_tell": 5}}, "HSE06-D3(BJ) against r²SCAN+rVV10": {"on_each_member's_sign": {"agree": 5, "disagree": 0}, "on_each_pair's_order": {"agree": 5, "disagree": 0, "too_close_to_tell": 5}, "mean_difference": 0.034, "mean_absolute_difference_as_percent_of_the_mean_size": 4.5, "mean_absolute_difference_in_changes_between_members_as_percent_of_their_mean_size": 45.5}, "rev-vdW-DF2 against r²SCAN+rVV10": {"on_each_member's_sign": {"agree": 5, "disagree": 0}, "on_each_pair's_order": {"agree": 6, "disagree": 0, "too_close_to_tell": 4}, "mean_difference": 0.064, "mean_absolute_difference_as_percent_of_the_mean_size": 8.4, "mean_absolute_difference_in_changes_between_members_as_percent_of_their_mean_size": 59.1}, "ωB97M-V against r²SCAN+rVV10": {"on_each_member's_sign": {"agree": 5, "disagree": 0}, "on_each_pair's_order": {"agree": 5, "disagree": 0, "too_close_to_tell": 5}, "mean_difference": 0.076, "mean_absolute_difference_as_percent_of_the_mean_size": 10.0, "mean_absolute_difference_in_changes_between_members_as_percent_of_their_mean_size": 22.7}, "RPBE against r²SCAN+rVV10": {"on_each_member's_sign": {"agree": 5, "disagree": 0}, "on_each_pair's_order": {"agree": 3, "disagree": 2, "too_close_to_tell": 5}, "mean_difference": 0.44, "mean_absolute_difference_as_percent_of_the_mean_size": 58.0, "mean_absolute_difference_in_changes_between_members_as_percent_of_their_mean_size": 186.4}, "CCSD(T) on a cluster against r²SCAN+rVV10": {"on_each_member's_sign": {"agree": 4, "disagree": 0}, "on_each_pair's_order": {"agree": 2, "disagree": 0, "too_close_to_tell": 4}, "mean_difference": 0.0875, "mean_absolute_difference_as_percent_of_the_mean_size": 11.4, "mean_absolute_difference_in_changes_between_members_as_percent_of_their_mean_size": 65.0}}}, {"quantity": "the reaction energy, in eV", "methods_and_checks": [{"for": ["Br", "Cl", "I", "OEt"], "about": "Plane-wave PAW DFT on slabs in the DFT code, with no zero-point terms. A learned potential proposed the structures, r²SCAN+rVV10 converged them, and any other method is a single point on those. This sort of step missed our check against measurements. Against 4 measured apparent activation energies, of silanes with silica's OH and of water with Al–CH₃, with zero-point terms added, r²SCAN+rVV10 was off by 0.27 eV on average (31% of their mean size), and too low in 2. On the same structures the error was 0.26 eV (30%) in HSE06-D3(BJ), 0.28 eV (33%) in rev-vdW-DF2, 0.48 eV (56%) in RPBE. Of 5 differences over 0.3 eV between those cases, r²SCAN+rVV10 had the right sign in 3, and was off by 0.45 eV (55%) on average. One reference was measured in supercritical CO₂, and one is our slope through two measured rates. No barrier of a metal precursor, or on a nitride, was checked. As a rough test of energies, one molecule's ligand exchanges in r²SCAN+rVV10 released this share of a whole cycle's measured heat, which includes the film's condensation: 72% for Al₂O₃. RPBE has no dispersion term, so can put a state that dispersion binds, as it does a large adsorbed molecule, far too high. The methods' agreement is therefore also counted without it. A value “on a cluster” is a hybrid's on the slab, corrected to the named method on a cluster that is cut from it, and so isn't independent of that hybrid's."}, {"for": ["NMe₂"], "about": "Plane-wave PAW DFT on slabs in the DFT code, with no zero-point terms. A learned potential proposed the structures, r²SCAN+rVV10 converged them, and any other method is a single point on those. This sort of step missed our check against measurements. Against 4 measured apparent activation energies, of silanes with silica's OH and of water with Al–CH₃, with zero-point terms added, r²SCAN+rVV10 was off by 0.27 eV on average (31% of their mean size), and too low in 2. On the same structures the error was 0.26 eV (30%) in HSE06-D3(BJ), 0.28 eV (33%) in rev-vdW-DF2, 0.48 eV (56%) in RPBE. Of 5 differences over 0.3 eV between those cases, r²SCAN+rVV10 had the right sign in 3, and was off by 0.45 eV (55%) on average. One reference was measured in supercritical CO₂, and one is our slope through two measured rates. No barrier of a metal precursor, or on a nitride, was checked. As a rough test of energies, one molecule's ligand exchanges in r²SCAN+rVV10 released this share of a whole cycle's measured heat, which includes the film's condensation: 72% for Al₂O₃. RPBE has no dispersion term, so can put a state that dispersion binds, as it does a large adsorbed molecule, far too high. The methods' agreement is therefore also counted without it."}], "members": [{"member": "Br", "note": "Its own record lists a doubt.", "r²SCAN+rVV10": 0.52, "CCSD(T) on a cluster": 0.53, "HSE06-D3(BJ)": 0.62, "rev-vdW-DF2": 0.53, "RPBE": 0.51, "ωB97M-V": 0.54}, {"member": "Cl", "note": "Its own record lists a doubt.", "r²SCAN+rVV10": 0.31, "HSE06-D3(BJ)": 0.4, "rev-vdW-DF2": 0.33, "RPBE": 0.33, "ωB97M-V": 0.34}, {"member": "I", "note": "Its own record lists a doubt.", "r²SCAN+rVV10": 0.6, "CCSD(T) on a cluster": 0.61, "HSE06-D3(BJ)": 0.76, "rev-vdW-DF2": 0.61, "RPBE": 0.54, "ωB97M-V": 0.61}, {"member": "NMe₂", "note": "Its own record lists a doubt.", "r²SCAN+rVV10": -0.3, "HSE06-D3(BJ)": -0.26, "rev-vdW-DF2": -0.26, "RPBE": -0.67, "ωB97M-V": -0.25}, {"member": "OEt", "r²SCAN+rVV10": 0.1, "HSE06-D3(BJ)": 0.12, "rev-vdW-DF2": 0.13, "RPBE": -0.15, "ωB97M-V": 0.15}], "agreement": {"margin": 0.03, "all methods but CCSD(T) on a cluster and RPBE": {"on_each_member's_sign": {"agree": 5, "disagree": 0}, "on_each_pair's_order": {"agree": 10, "disagree": 0}}, "all methods": {"on_each_member's_sign": {"agree": 4, "disagree": 1}, "on_each_pair's_order": {"agree": 9, "disagree": 0, "too_close_to_tell": 1}}, "HSE06-D3(BJ) against r²SCAN+rVV10": {"on_each_member's_sign": {"agree": 5, "disagree": 0}, "on_each_pair's_order": {"agree": 10, "disagree": 0}, "mean_difference": 0.082, "mean_absolute_difference_as_percent_of_the_mean_size": 22.4, "mean_absolute_difference_in_changes_between_members_as_percent_of_their_mean_size": 15.3}, "rev-vdW-DF2 against r²SCAN+rVV10": {"on_each_member's_sign": {"agree": 5, "disagree": 0}, "on_each_pair's_order": {"agree": 10, "disagree": 0}, "mean_difference": 0.022, "mean_absolute_difference_as_percent_of_the_mean_size": 6.0, "mean_absolute_difference_in_changes_between_members_as_percent_of_their_mean_size": 3.6}, "ωB97M-V against r²SCAN+rVV10": {"on_each_member's_sign": {"agree": 5, "disagree": 0}, "on_each_pair's_order": {"agree": 10, "disagree": 0}, "mean_difference": 0.032, "mean_absolute_difference_as_percent_of_the_mean_size": 8.7, "mean_absolute_difference_in_changes_between_members_as_percent_of_their_mean_size": 5.0}, "RPBE against r²SCAN+rVV10": {"on_each_member's_sign": {"agree": 4, "disagree": 1}, "on_each_pair's_order": {"agree": 9, "disagree": 0, "too_close_to_tell": 1}, "mean_difference": -0.134, "mean_absolute_difference_as_percent_of_the_mean_size": 38.8, "mean_absolute_difference_in_changes_between_members_as_percent_of_their_mean_size": 45.9}, "CCSD(T) on a cluster against r²SCAN+rVV10": {"on_each_member's_sign": {"agree": 2, "disagree": 0}, "on_each_pair's_order": {"agree": 1, "disagree": 0}, "mean_difference": 0.01, "mean_absolute_difference_as_percent_of_the_mean_size": 1.8, "mean_absolute_difference_in_changes_between_members_as_percent_of_their_mean_size": 0.0}}}]}